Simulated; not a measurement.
{"formula": "LuTaO4", "space_group": "C2/c", "property": "point defect", "of": {"defect": "Mg on Lu's site"}, "method": {"name": "DD-RSH-CAM supercell at one k-point, with the atoms held where r²SCAN left them after a search in PBEsol, and corrected for its size", "program": "VASP 6.6.1, with our DFT code for the band gap and the permittivities, and pydefect 0.10.1 for the correction", "known_error": "Four deep acceptors' levels were 0.4 to 1.2 eV deeper than measured."}, "notes": ["Charges from +3 to −1 were calculated, in a supercell of 60 atoms whose images lie 9.7 Å apart. There, at one mean-value k-point, away from Γ, VASP relaxed 14 defect structures with PBEsol, and then, with r²SCAN, the best at each charge that the defect held. A relaxation stops, often at its first step in the second functional, once it is predicted to gain under 4 meV more in the first or 8 meV in the second, and that gain is counted. One that runs out of steps may have up to 50 meV left. The size correction (after Kumagai and Oba) uses a static permittivity of 14 to 29 by axis.", "This Mg has no valence electron left to give once the defect's charge is −1, so at +3 the further holes are on the host's atoms, some of which may have formed a new bond. Only the nearest neighbours are listed, so longer bonds may be left out.", "The remaining notes are on the crystal's structure and ground state.", "In a wide-gap oxide of Ti, V, Nb, Ta, Mo or W, the gap in r²SCAN is typically 0 to 15% below the measured edge of absorption, by our tests."], "caution": "Some of these results are doubtful; see the notes after them.", "structure": {"cell": {"a": 6.918, "b": 10.831, "c": 5.025, "beta": 131.04}, "sites": [["Lu", "4e", 0, 0.1314, 0.25], ["Ta", "4e", 0, 0.6033, 0.25], ["O", "8f", 0.1612, 0.2887, 0.6608], ["O", "8f", 0.246, 0.4684, 0.2173]], "relaxed_in": "r²SCAN", "starting_structure": "a calculated one from the Materials Project"}, "values": {"host_band_gap_eV": 6.93, "stable_charges": null, "transition_levels": [{"charges": "+3/+2", "above_valence_band_eV": 0.87, "below_conduction_band_eV": 6.07}, {"charges": "+2/-1", "above_valence_band_eV": null, "below_conduction_band_eV": null}]}, "ground_state": {"method": "r²SCAN", "program": "our DFT code", "energy_above_hull_meV_per_atom": 0, "magnetic_order": "none"}, "notes_on_the_results": {"notes": ["VASP then ran DD-RSH-CAM on five of the defect's structures and on the perfect cell, with the atoms held. Those are the states that were stable in r²SCAN or might become so, and the hybrid hasn't tested any other charge. The valence-band top is the perfect cell's highest level, moved by r²SCAN's step from its k-point to the true top, and the gap of 6.9 eV is DD-RSH-CAM's by our DFT code. These values leave out spin–orbit coupling, which narrows the ground state's gap by 0.05 eV. DD-RSH-CAM's share of exact exchange falls from 100% at short range to 23% at long range, which is the inverse of the crystal's electronic permittivity, and is half way between at 0.3 Å. Where a band edge is made of d levels whose shell isn't full, DD-RSH-CAM's gap can be far too wide: by 1 to 3 eV in the monoxides from MnO to NiO (Liu et al., 2020, J. Phys.: Condens. Matter 32, 015502). In our tests it is 0.7 eV too wide in TiO₂, whose shell is empty, and in LiCoO₂, whose cobalt has no moment, it is 6.5 eV where HSE06 gives 4.2.", "The study in r²SCAN has these doubts. The closed shell at a charge of +1 came out unstable beside a stable open one, from whose structure it wasn't started. So a lower form or spin of it may have been missed, and its energy and levels aren't settled. By this method a hole also traps itself in the perfect crystal, by 0.37 eV, so no more than the rest of its depth binds it to the defect. The hybrid ran only on its structures, so a level beside a charge of +1 isn't settled here either.", "As the Fermi level rises through the gap, the defect's charge seems to go from +3 to +2, then −1. (+3/+2) lies 0.87 eV above the valence-band top and 6.07 eV below the conduction-band bottom. (+2/−1) isn't settled, and came out 1.68 eV above the valence-band top and 5.26 eV below the conduction-band bottom. It takes more than one electron at once (negative U), and there the charge +1 lies 0.53 eV higher and 0 lies 0.24 eV higher.", "Counting from the valence-band top, the study from r²SCAN's energies, in HSE06's gap of 5.7 eV, has (+3/+2) at 0.16 eV; (+2/0) unsettled at 0.74 eV; (0/−1) at 0.81 eV. That puts (+3/+2) 5.56 eV and (0/−1) 4.91 eV below HSE06's conduction-band bottom. That study's energy at a charge of 0 isn't plain r²SCAN's, whose self-interaction tends to spread a carrier. The trapped hole's energy is taken from its orbital, as calculated in the same structure without that carrier. Not all of that study's levels are settled.", "At a charge of −1, it has 6 O at 2.12 to 2.34 Å, where Lu had 8 O at 2.25 to 2.42 Å (of which 2 O are now 2.68 Å away). At a charge of +2, with one unpaired electron and 91% of the atoms' spin on two O, it has 6 O at 1.99 to 2.27 Å, where Lu had 8 O at 2.25 to 2.42 Å (of which 2 O are now 2.90 to 2.93 Å away), and lies 0.6 Å off the site, and one O atom has moved 1.6 Å off its site. At a charge of +3, it has 7 O at 2.04 to 2.35 Å, where Lu had 8 O at 2.25 to 2.42 Å (of which 1 O is now 2.82 Å away), and lies 0.5 Å off the site, and 2 O atoms have moved 1.2 to 1.4 Å off their sites.", "At a charge of +2, DD-RSH-CAM leaves a force of 3.2 eV/Å, net of any in the perfect cell, on an atom, so that state might gain up to some tenths of an eV by relaxing. With self-interaction taken out, the study in r²SCAN traps a hole 0.81 eV from the valence-band top, at a charge of 0. Methods can differ by half an eV or more on such a carrier, even on one structure.", "In the study in r²SCAN, the last hole at a charge of +3 is bound hardly more deeply, if at all, than one that traps itself in the perfect crystal, which gains 0.37 eV with its self-interaction avoided. So it may belong or pass to the host, and that charge may not be stable.", "Another form of this crystal is 3 meV per atom lower, so this one may be unstable to a distortion that this supercell can't hold."]}, "run_times": {"this_property": ["Our DFT code, r²SCAN DFPT permittivity and Born charges with their ground state (12 atoms, 75 k-points, further k-points of its own for the field's response): 12 s on 16 vCPUs (AMD EPYC).", "Our DFT code, RPA@r²SCAN dielectric matrix at one q-point with its ground state (12 atoms, 4 k-points, 1,274 empty bands, 150 eV screening cutoff): 20 s on 16 vCPUs (AMD EPYC).", "Our DFT code, DD-RSH-CAM single point (12 atoms, 45 k-points): 33 s on 16 vCPUs (AMD EPYC).", "Our DFT code, DD-RSH-CAM's screened stand-in single point with band energies (12 atoms, 45 k-points, bands at 4 k-points): 87 s on 16 vCPUs (AMD EPYC).", "Our DFT code, r²SCAN single point (12 atoms, 75 k-points): 8 s on 4 vCPUs (AMD EPYC).", "Our DFT code, HSE06 single point with band energies (12 atoms, 45 k-points, bands at 4 k-points): 45 s on 16 vCPUs (AMD EPYC).", "Our DFT code, r²SCAN single point with band energies (12 atoms, 147 k-points, bands at 4 k-points): 12 s on 4 vCPUs (AMD EPYC).", "Our DFT code, r²SCAN DFPT Γ-point phonons, permittivity and Born charges with their ground state (12 atoms, 75 k-points, further k-points of its own for the field's response): 20 s on 16 vCPUs (AMD EPYC).", "pydefect, finite-size charge corrections, 28 runs: 2 to 4 s each on 4 vCPUs (AMD EPYC), summing to 65 s.", "Its runs, timed or not, include those on the perfect crystal, and the semilocal search for the defect's structures."]}}